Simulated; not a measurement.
{"material": "amorphous Y₀.₆Si₀.₄O₁.₇ on 4H-SiC", "family": "amorphous insulators on GaN and silicon carbide", "design": {"channel": "4H-SiC", "host": "Y", "guest": "Si", "share": 0.4, "nitrogen": 0}, "what": "one periodic stack of amorphous Y₀.₆Si₀.₄O₁.₇ and 4H-SiC(0001), with two interfaces", "formula": "Y22C120H24O75Si135", "method": "Quenched from the melt with the learned potential PET-MAD, and partly relaxed in r²SCAN with the channel's inner planes held. The barriers use this stack's line-up, HSE06 edges for the channel, and dielectric-dependent PBE0 edges for the vibrating glass. The channel is two mirrored halves, whose backs are capped with hydrogen and face each other across a gap.", "check_against_measurements": {"summary": "Barriers for holes were compared with 18 photoemission values from three groups, mostly of simple oxides on GaN. A change of insulator within one group's values was 0.63 eV off, against 1.03 eV for predicting no change, but among the metal oxides alone it was hardly better than predicting no change. Barriers for electrons failed the same check (1.6 eV off, no better than no change), and oxynitrides, the interface's own dipole and the other properties are unchecked.", "properties": {"barrier for holes": {"bar": "missed, with an error in a change of 0.63 eV, where 0.5 was allowed and predicting no change gives 1.03", "least_change_taken_as_resolved": "0.65 eV"}}, "failed": {"barrier for electrons": "an error in a change of 1.63 eV, against a bar of 0.50 and 1.60 for predicting no change"}}, "known_limit": "Against 12 measured cases on GaN and SiC, ten of this method's conduction edges were within about 0.8 eV, as often high as low. MgO's was about 3 eV too low, and that of an oxide of Al and Ti 1.5 eV too high. So a change in the barrier for electrons between insulators was no better than predicting none.", "caveats": ["By our own rule, a cell is partly crystallised if its cations' strongest Bragg peak is over half a perfect crystal's. Glassy ones have 0.15 to 0.4 of it, and some lie between.", "The hybrid's gaps of these glasses can miss those of real films by about 2 eV either way. Silica's is 9.9 eV against a measured 8.9 (Afanas'ev and Stesmans, 2000), and MgO's barriers on GaN are 2.3 eV for holes and 0.1 for electrons, against a measured 1.2 and 2.8 (Supardan and colleagues, 2019)."], "quench_ps": 13.8, "partly_crystallised": false, "strongest_bragg_peak_of_the_cations": 0.271, "barriers_ev": {"electrons": 1.178, "holes": 2.591}, "r2scan_gap_at_one_k_point_ev": 1.21, "largest_force_left_ev_angstrom": 0.062, "structure_from_learned_potential": {"lattice_angstrom": [[9.228, 5.328, 0.0], [-9.228, 5.328, 0.0], [0.0, 0.0, 46.029]], "sites_fractional": [["Si", 0.0046, 0.5095, 0.5942], ["Si", 0.1771, 0.8391, 0.5964], ["Si", 0.9991, 0.9998, 0.5984], ["Si", 0.1662, 0.3332, 0.5962], ["Si", 0.3368, 0.6696, 0.5952], ["Si", 0.3331, 0.1678, 0.5966], ["Si", 0.4965, 0.4974, 0.5951], ["Si", 0.6643, 0.8365, 0.5974], ["Si", 0.5087, 0.0048, 0.5938], ["Si", 0.6679, 0.3354, 0.5938], ["Si", 0.8325, 0.6631, 0.5972], ["Si", 0.8392, 0.1784, 0.5964], ["C", 0.173, 0.6725, 0.5813], ["C", 0.3388, 0.0049, 0.5817], ["C", 0.1654, 0.1656, 0.5827], ["C", 0.3328, 0.5007, 0.5819], ["C", 0.5021, 0.8339, 0.5811], ["C", 0.4993, 0.3335, 0.5815], ["C", 0.6675, 0.6688, 0.584], ["C", 0.8328, 0.0029, 0.5841], ["C", 0.6722, 0.1724, 0.5808], ["C", 0.834, 0.5028, 0.5811], ["C", 0.0012, 0.8321, 0.5844], ["C", 0.0043, 0.3402, 0.5816], ["Si", 0.1682, 0.6679, 0.5406], ["Si", 0.3339, 0.0009, 0.5409], ["Si", 0.166, 0.1661, 0.5414], ["Si", 0.3327, 0.4998, 0.5408], ["Si", 0.5004, 0.8331, 0.5405], ["Si", 0.4992, 0.3328, 0.5406], ["Si", 0.6672, 0.6675, 0.5414], ["Si", 0.8331, 0.0004, 0.5418], ["Si", 0.6679, 0.1678, 0.5403], ["Si", 0.8335, 0.5008, 0.5404], ["Si", 1.0, 0.8329, 0.5419], ["Si", 0.0007, 0.3342, 0.5408], ["C", 0.1667, 0.5, 0.5271], ["C", 0.3333, 0.8333, 0.5271], ["C", 0.1667, 1.0, 0.5271], ["C", 0.3333, 0.3333, 0.5271], ["C", 0.5, 0.6667, 0.5271], ["C", 0.5, 0.1667, 0.5271], ["C", 0.6667, 0.5, 0.5271], ["C", 0.8333, 0.8333, 0.5271], ["C", 0.6667, 1.0, 0.5271], ["C", 0.8333, 0.3333, 0.5271], ["C", 0.0, 0.6667, 0.5271], ["C", 0.0, 0.1667, 0.5271], ["Si", 0.1667, 0.5, 0.486], ["Si", 0.3333, 0.8333, 0.486], ["Si", 0.1667, 1.0, 0.486], ["Si", 0.3333, 0.3333, 0.486], ["Si", 0.5, 0.6667, 0.486], ["Si", 0.5, 0.1667, 0.486], ["Si", 0.6667, 0.5, 0.486], ["Si", 0.8333, 0.8333, 0.486], ["Si", 0.6667, 1.0, 0.486], ["Si", 0.8333, 0.3333, 0.486], ["Si", 0.0, 0.6667, 0.486], ["Si", 0.0, 0.1667, 0.486], ["C", 0.1667, 0.6667, 0.4723], ["C", 0.3333, 0.0, 0.4723], ["C", 0.1667, 0.1667, 0.4723], ["C", 0.3333, 0.5, 0.4723], ["C", 0.5, 0.8333, 0.4723], ["C", 0.5, 0.3333, 0.4723], ["C", 0.6667, 0.6667, 0.4723], ["C", 0.8333, 0.0, 0.4723], ["C", 0.6667, 0.1667, 0.4723], ["C", 0.8333, 0.5, 0.4723], ["C", 0.0, 0.8333, 0.4723], ["C", 0.0, 0.3333, 0.4723], ["Si", 0.1667, 0.6667, 0.4312], ["Si", 0.3333, 0.0, 0.4312], ["Si", 0.1667, 0.1667, 0.4312], ["Si", 0.3333, 0.5, 0.4312], ["Si", 0.5, 0.8333, 0.4312], ["Si", 0.5, 0.3333, 0.4312], ["Si", 0.6667, 0.6667, 0.4312], ["Si", 0.8333, 0.0, 0.4312], ["Si", 0.6667, 0.1667, 0.4312], ["Si", 0.8333, 0.5, 0.4312], ["Si", 0.0, 0.8333, 0.4312], ["Si", 0.0, 0.3333, 0.4312], ["C", 1.0, 0.5, 0.4177], ["C", 0.1667, 0.8333, 0.4177], ["C", 0.0, 0.0, 0.4177], ["C", 0.1667, 0.3333, 0.4177], ["C", 0.3333, 0.6667, 0.4177], ["C", 0.3333, 0.1667, 0.4177], ["C", 0.5, 0.5, 0.4177], ["C", 0.6667, 0.8333, 0.4177], ["C", 0.5, 1.0, 0.4177], ["C", 0.6667, 0.3333, 0.4177], ["C", 0.8333, 0.6667, 0.4177], ["C", 0.8333, 0.1667, 0.4177], ["Si", 1.0, 0.5, 0.3766], ["Si", 0.1667, 0.8333, 0.3766], ["Si", 0.0, 0.0, 0.3766], ["Si", 0.1667, 0.3333, 0.3766], ["Si", 0.3333, 0.6667, 0.3766], ["Si", 0.3333, 0.1667, 0.3766], ["Si", 0.5, 0.5, 0.3766], ["Si", 0.6667, 0.8333, 0.3766], ["Si", 0.5, 1.0, 0.3766], ["Si", 0.6667, 0.3333, 0.3766], ["Si", 0.8333, 0.6667, 0.3766], ["Si", 0.8333, 0.1667, 0.3766], ["C", 0.1667, 0.6667, 0.3629], ["C", 0.3333, 0.0, 0.3629], ["C", 0.1667, 0.1667, 0.3629], ["C", 0.3333, 0.5, 0.3629], ["C", 0.5, 0.8333, 0.3629], ["C", 0.5, 0.3333, 0.3629], ["C", 0.6667, 0.6667, 0.3629], ["C", 0.8333, 0.0, 0.3629], ["C", 0.6667, 0.1667, 0.3629], ["C", 0.8333, 0.5, 0.3629], ["C", 0.0, 0.8333, 0.3629], ["C", 0.0, 0.3333, 0.3629], ["H", 0.1667, 0.6667, 0.3396], ["H", 0.3333, 0.0, 0.3396], ["H", 0.1667, 0.1667, 0.3396], ["H", 0.3333, 0.5, 0.3396], ["H", 0.5, 0.8333, 0.3396], ["H", 0.5, 0.3333, 0.3396], ["H", 0.6667, 0.6667, 0.3396], ["H", 0.8333, 0.0, 0.3396], ["H", 0.6667, 0.1667, 0.3396], ["H", 0.8333, 0.5, 0.3396], ["H", 0.0, 0.8333, 0.3396], ["H", 0.0, 0.3333, 0.3396], ["Si", 0.9989, 0.5018, 0.0006], ["Si", 0.1623, 0.8303, 0.9998], ["Si", 0.9966, 0.0027, 0.9999], ["Si", 0.1645, 0.3336, 0.0016], ["Si", 0.3284, 0.6621, 0.0005], ["Si", 0.3311, 0.1708, 0.9976], ["Si", 0.4973, 0.5006, 0.0015], ["Si", 0.6685, 0.8362, 0.998], ["Si", 0.4981, 0.001, 0.0069], ["Si", 0.6634, 0.3373, 0.9984], ["Si", 0.8304, 0.6673, 0.9994], ["Si", 0.8329, 0.168, 0.9974], ["C", 0.1668, 0.6679, 0.014], ["C", 0.3303, 0.0015, 0.0126], ["C", 0.1659, 0.167, 0.0137], ["C", 0.3317, 0.5012, 0.0153], ["C", 0.4973, 0.8319, 0.0124], ["C", 0.4972, 0.333, 0.0132], ["C", 0.665, 0.6686, 0.0133], ["C", 0.8307, 0.0027, 0.0133], ["C", 0.6661, 0.1691, 0.0125], ["C", 0.8306, 0.5006, 0.0135], ["C", 0.9981, 0.8343, 0.0132], ["C", 0.9964, 0.3326, 0.0135], ["Si", 0.1664, 0.6665, 0.0549], ["Si", 0.3322, 0.0006, 0.055], ["Si", 0.1667, 0.1668, 0.0545], ["Si", 0.3328, 0.5001, 0.0555], ["Si", 0.4997, 0.8324, 0.055], ["Si", 0.4994, 0.3333, 0.0544], ["Si", 0.6671, 0.6673, 0.0544], ["Si", 0.8333, 0.0008, 0.0542], ["Si", 0.6676, 0.1679, 0.0548], ["Si", 0.8326, 0.5004, 0.0544], ["Si", 0.9991, 0.833, 0.0544], ["Si", 0.999, 0.3325, 0.0545], ["C", 0.1667, 0.5, 0.0683], ["C", 0.3333, 0.8333, 0.0683], ["C", 0.1667, 1.0, 0.0683], ["C", 0.3333, 0.3333, 0.0683], ["C", 0.5, 0.6667, 0.0683], ["C", 0.5, 0.1667, 0.0683], ["C", 0.6667, 0.5, 0.0683], ["C", 0.8333, 0.8333, 0.0683], ["C", 0.6667, 1.0, 0.0683], ["C", 0.8333, 0.3333, 0.0683], ["C", 0.0, 0.6667, 0.0683], ["C", 0.0, 0.1667, 0.0683], ["Si", 0.1667, 0.5, 0.1094], ["Si", 0.3333, 0.8333, 0.1094], ["Si", 0.1667, 1.0, 0.1094], ["Si", 0.3333, 0.3333, 0.1094], ["Si", 0.5, 0.6667, 0.1094], ["Si", 0.5, 0.1667, 0.1094], ["Si", 0.6667, 0.5, 0.1094], ["Si", 0.8333, 0.8333, 0.1094], ["Si", 0.6667, 1.0, 0.1094], ["Si", 0.8333, 0.3333, 0.1094], ["Si", 0.0, 0.6667, 0.1094], ["Si", 0.0, 0.1667, 0.1094], ["C", 0.1667, 0.6667, 0.1231], ["C", 0.3333, 0.0, 0.1231], ["C", 0.1667, 0.1667, 0.1231], ["C", 0.3333, 0.5, 0.1231], ["C", 0.5, 0.8333, 0.1231], ["C", 0.5, 0.3333, 0.1231], ["C", 0.6667, 0.6667, 0.1231], ["C", 0.8333, 0.0, 0.1231], ["C", 0.6667, 0.1667, 0.1231], ["C", 0.8333, 0.5, 0.1231], ["C", 0.0, 0.8333, 0.1231], ["C", 0.0, 0.3333, 0.1231], ["Si", 0.1667, 0.6667, 0.1641], ["Si", 0.3333, 0.0, 0.1641], ["Si", 0.1667, 0.1667, 0.1641], ["Si", 0.3333, 0.5, 0.1641], ["Si", 0.5, 0.8333, 0.1641], ["Si", 0.5, 0.3333, 0.1641], ["Si", 0.6667, 0.6667, 0.1641], ["Si", 0.8333, 0.0, 0.1641], ["Si", 0.6667, 0.1667, 0.1641], ["Si", 0.8333, 0.5, 0.1641], ["Si", 0.0, 0.8333, 0.1641], ["Si", 0.0, 0.3333, 0.1641], ["C", 1.0, 0.5, 0.1777], ["C", 0.1667, 0.8333, 0.1777], ["C", 0.0, 0.0, 0.1777], ["C", 0.1667, 0.3333, 0.1777], ["C", 0.3333, 0.6667, 0.1777], ["C", 0.3333, 0.1667, 0.1777], ["C", 0.5, 0.5, 0.1777], ["C", 0.6667, 0.8333, 0.1777], ["C", 0.5, 1.0, 0.1777], ["C", 0.6667, 0.3333, 0.1777], ["C", 0.8333, 0.6667, 0.1777], ["C", 0.8333, 0.1667, 0.1777], ["Si", 1.0, 0.5, 0.2188], ["Si", 0.1667, 0.8333, 0.2188], ["Si", 0.0, 0.0, 0.2188], ["Si", 0.1667, 0.3333, 0.2188], ["Si", 0.3333, 0.6667, 0.2188], ["Si", 0.3333, 0.1667, 0.2188], ["Si", 0.5, 0.5, 0.2188], ["Si", 0.6667, 0.8333, 0.2188], ["Si", 0.5, 1.0, 0.2188], ["Si", 0.6667, 0.3333, 0.2188], ["Si", 0.8333, 0.6667, 0.2188], ["Si", 0.8333, 0.1667, 0.2188], ["C", 0.1667, 0.6667, 0.2325], ["C", 0.3333, 0.0, 0.2325], ["C", 0.1667, 0.1667, 0.2325], ["C", 0.3333, 0.5, 0.2325], ["C", 0.5, 0.8333, 0.2325], ["C", 0.5, 0.3333, 0.2325], ["C", 0.6667, 0.6667, 0.2325], ["C", 0.8333, 0.0, 0.2325], ["C", 0.6667, 0.1667, 0.2325], ["C", 0.8333, 0.5, 0.2325], ["C", 0.0, 0.8333, 0.2325], ["C", 0.0, 0.3333, 0.2325], ["H", 0.1667, 0.6667, 0.2558], ["H", 0.3333, 0.0, 0.2558], ["H", 0.1667, 0.1667, 0.2558], ["H", 0.3333, 0.5, 0.2558], ["H", 0.5, 0.8333, 0.2558], ["H", 0.5, 0.3333, 0.2558], ["H", 0.6667, 0.6667, 0.2558], ["H", 0.8333, 0.0, 0.2558], ["H", 0.6667, 0.1667, 0.2558], ["H", 0.8333, 0.5, 0.2558], ["H", 0.0, 0.8333, 0.2558], ["H", 0.0, 0.3333, 0.2558], ["O", 0.2747, 0.8934, 0.9097], ["Y", 0.8382, 0.369, 0.935], ["Y", 0.6486, 0.1078, 0.8707], ["O", 0.487, 0.8676, 0.6774], ["Y", 0.4701, 0.3583, 0.9151], ["O", 0.0073, 0.5137, 0.9658], ["O", 0.4729, 0.4939, 0.9661], ["Si", 0.875, 0.4508, 0.7739], ["O", 0.5335, 0.0093, 0.6282], ["O", 0.9719, 0.2027, 0.6849], ["O", 0.8361, 0.3465, 0.745], ["O", 0.1715, 0.1772, 0.7251], ["Si", 0.7087, 0.5572, 0.8053], ["O", 0.9002, 0.8321, 0.9155], ["Y", 0.1643, 0.6709, 0.9295], ["O", 0.276, 0.3262, 0.7714], ["O", 0.7302, 0.6385, 0.7316], ["Y", 0.1387, 0.1672, 0.8633], ["O", 0.7336, 0.4279, 0.7927], ["O", 0.1627, 0.3307, 0.6317], ["O", 0.6236, 0.5205, 0.8366], ["O", 0.9945, 0.0093, 0.9649], ["Y", 0.4855, 0.7161, 0.7964], ["Y", 0.1443, 0.5515, 0.831], ["O", 0.5564, 0.9562, 0.7772], ["O", 0.9436, 0.6176, 0.9183], ["O", 0.6691, 0.9646, 0.8958], ["Si", 0.9035, 0.7269, 0.7404], ["O", 0.6701, 0.3453, 0.6295], ["O", 0.0085, 0.4647, 0.792], ["O", 0.3513, 0.6754, 0.6314], ["Si", 0.3611, 0.0408, 0.8903], ["O", 0.4965, 0.6343, 0.6751], ["O", 0.3776, 0.5295, 0.8271], ["O", 0.0521, 0.6455, 0.8564], ["Y", 0.7342, 0.0604, 0.6671], ["O", 0.8594, 0.1036, 0.7807], ["O", 0.2785, 0.8153, 0.7422], ["O", 0.1238, 0.1605, 0.8141], ["O", 0.848, 0.4759, 0.6771], ["Si", 0.2668, 0.2099, 0.7947], ["O", 0.1424, 0.6087, 0.6853], ["O", 0.3885, 0.3568, 0.8692], ["O", 0.604, 0.5808, 0.7817], ["O", 0.0746, 0.4489, 0.9151], ["O", 0.935, 0.6132, 0.7591], ["Si", 0.7054, 0.029, 0.7971], ["Si", 0.8286, 0.6676, 0.9288], ["O", 0.487, 0.4876, 0.6303], ["Si", 0.7392, 0.475, 0.6527], ["O", 0.6629, 0.3408, 0.9635], ["Si", 0.01, 0.3213, 0.8913], ["Y", 0.4017, 0.988, 0.809], ["O", 0.4077, 0.2936, 0.8159], ["O", 0.994, 0.9946, 0.6336], ["O", 0.668, 0.8444, 0.9636], ["Y", 0.9092, 0.7167, 0.8636], ["Y", 0.1245, 0.6048, 0.7305], ["O", 0.3448, 0.4698, 0.9187], ["Y", 0.4019, 0.0389, 0.6589], ["Si", 0.2723, 0.345, 0.7358], ["O", 0.2682, 0.0653, 0.7833], ["Y", 0.0442, 0.4045, 0.6596], ["O", 0.2019, 0.8491, 0.6315], ["Si", 0.3266, 0.4878, 0.9518], ["Si", 0.4666, 0.475, 0.6651], ["O", 0.2568, 0.1124, 0.8968], ["Y", 0.047, 0.7253, 0.6655], ["Y", 0.2205, 0.989, 0.732], ["O", 0.1834, 0.3519, 0.9664], ["O", 0.3317, 0.1662, 0.6322], ["O", 0.8195, 0.6343, 0.6347], ["O", 0.4554, 0.4397, 0.7316], ["O", 0.8524, 0.206, 0.6313], ["O", 0.9987, 0.9369, 0.8505], ["O", 0.6211, 0.1731, 0.6796], ["O", 0.829, 0.1766, 0.962], ["O", 0.6409, 0.8327, 0.6344], ["Y", 0.1441, 0.9879, 0.9364], ["O", 0.3232, 0.7617, 0.8128], ["O", 0.0086, 0.1721, 0.9017], ["Y", 0.5092, 0.9205, 0.7281], ["O", 0.0879, 0.3559, 0.8597], ["O", 0.8544, 0.703, 0.8135], ["O", 0.1644, 0.8276, 0.9645], ["O", 0.4611, 0.1105, 0.7285], ["Y", 0.937, 0.1858, 0.7335], ["Y", 0.8101, 0.9887, 0.9294], ["O", 0.0075, 0.7536, 0.7132], ["O", 0.6564, 0.1068, 0.8215], ["O", 0.8231, 0.6683, 0.9641], ["O", 0.5146, 0.7056, 0.7477], ["O", 0.2024, 0.9818, 0.6838], ["O", 0.5198, 0.1694, 0.9024], ["O", 0.96, 0.8761, 0.7578], ["O", 0.3258, 0.3538, 0.6805], ["O", 0.3956, 0.0183, 0.8569], ["O", 0.6064, 0.4553, 0.675], ["Si", 0.486, 0.7519, 0.6541], ["O", 0.7011, 0.8844, 0.8121], ["Y", 0.1462, 0.1484, 0.6654], ["Y", 0.6431, 0.3119, 0.7125], ["Y", 0.9348, 0.9401, 0.8039], ["O", 0.3238, 0.1644, 0.9623], ["O", 0.6827, 0.5498, 0.9125], ["O", 0.8409, 0.2871, 0.8902], ["O", 0.3224, 0.6364, 0.9639], ["Si", 0.5739, 0.5943, 0.746], ["Si", 0.4436, 0.4298, 0.8382], ["O", 0.0101, 0.5363, 0.629], ["O", 0.1758, 0.423, 0.7318], ["O", 0.7355, 0.0324, 0.7168]]}, "structure_after_r2scan": {"lattice_angstrom": [[9.228, 5.328, 0.0], [-9.228, 5.328, 0.0], [0.0, 0.0, 46.029]], "sites_fractional": [["Si", 0.0046, 0.5075, 0.594], ["Si", 0.1767, 0.8375, 0.5962], ["Si", 0.9983, 0.9983, 0.598], ["Si", 0.1665, 0.3319, 0.5959], ["Si", 0.3366, 0.6682, 0.5948], ["Si", 0.3335, 0.1658, 0.5964], ["Si", 0.4968, 0.496, 0.5949], ["Si", 0.6639, 0.8346, 0.5968], ["Si", 0.5074, 0.0032, 0.5937], ["Si", 0.668, 0.3344, 0.5935], ["Si", 0.833, 0.662, 0.5969], ["Si", 0.8383, 0.1758, 0.596], ["C", 0.1726, 0.6709, 0.5812], ["C", 0.3382, 0.0032, 0.5815], ["C", 0.1657, 0.1644, 0.5826], ["C", 0.3332, 0.4996, 0.5819], ["C", 0.5018, 0.833, 0.581], ["C", 0.4994, 0.3324, 0.5815], ["C", 0.6676, 0.6674, 0.584], ["C", 0.8324, 0.0012, 0.5838], ["C", 0.6713, 0.1708, 0.5808], ["C", 0.8343, 0.5015, 0.581], ["C", 0.0012, 0.8312, 0.5842], ["C", 0.004, 0.3384, 0.5815], ["Si", 0.1682, 0.6676, 0.5406], ["Si", 0.3339, 0.0006, 0.5408], ["Si", 0.1662, 0.1659, 0.5414], ["Si", 0.3327, 0.4995, 0.5408], ["Si", 0.5003, 0.833, 0.5404], ["Si", 0.4991, 0.3325, 0.5406], ["Si", 0.6672, 0.6671, 0.5414], ["Si", 0.8328, 0.0001, 0.5417], ["Si", 0.6677, 0.1676, 0.5403], ["Si", 0.8336, 0.5005, 0.5404], ["Si", 0.0, 0.8326, 0.5418], ["Si", 0.0007, 0.3341, 0.5408], ["C", 0.1667, 0.5, 0.5271], ["C", 0.3333, 0.8333, 0.5271], ["C", 0.1667, 1.0, 0.5271], ["C", 0.3333, 0.3333, 0.5271], ["C", 0.5, 0.6667, 0.5271], ["C", 0.5, 0.1667, 0.5271], ["C", 0.6667, 0.5, 0.5271], ["C", 0.8333, 0.8333, 0.5271], ["C", 0.6667, 1.0, 0.5271], ["C", 0.8333, 0.3333, 0.5271], ["C", 0.0, 0.6667, 0.5271], ["C", 0.0, 0.1667, 0.5271], ["Si", 0.1667, 0.5, 0.486], ["Si", 0.3333, 0.8333, 0.486], ["Si", 0.1667, 1.0, 0.486], ["Si", 0.3333, 0.3333, 0.486], ["Si", 0.5, 0.6667, 0.486], ["Si", 0.5, 0.1667, 0.486], ["Si", 0.6667, 0.5, 0.486], ["Si", 0.8333, 0.8333, 0.486], ["Si", 0.6667, 1.0, 0.486], ["Si", 0.8333, 0.3333, 0.486], ["Si", 0.0, 0.6667, 0.486], ["Si", 0.0, 0.1667, 0.486], ["C", 0.1667, 0.6667, 0.4723], ["C", 0.3333, 0.0, 0.4723], ["C", 0.1667, 0.1667, 0.4723], ["C", 0.3333, 0.5, 0.4723], ["C", 0.5, 0.8333, 0.4723], ["C", 0.5, 0.3333, 0.4723], ["C", 0.6667, 0.6667, 0.4723], ["C", 0.8333, 0.0, 0.4723], ["C", 0.6667, 0.1667, 0.4723], ["C", 0.8333, 0.5, 0.4723], ["C", 0.0, 0.8333, 0.4723], ["C", 0.0, 0.3333, 0.4723], ["Si", 0.1667, 0.6667, 0.4312], ["Si", 0.3333, 0.0, 0.4312], ["Si", 0.1667, 0.1667, 0.4312], ["Si", 0.3333, 0.5, 0.4312], ["Si", 0.5, 0.8333, 0.4312], ["Si", 0.5, 0.3333, 0.4312], ["Si", 0.6667, 0.6667, 0.4312], ["Si", 0.8333, 0.0, 0.4312], ["Si", 0.6667, 0.1667, 0.4312], ["Si", 0.8333, 0.5, 0.4312], ["Si", 0.0, 0.8333, 0.4312], ["Si", 0.0, 0.3333, 0.4312], ["C", 1.0, 0.5, 0.4177], ["C", 0.1667, 0.8333, 0.4177], ["C", 0.0, 0.0, 0.4177], ["C", 0.1667, 0.3333, 0.4177], ["C", 0.3333, 0.6667, 0.4177], ["C", 0.3333, 0.1667, 0.4177], ["C", 0.5, 0.5, 0.4177], ["C", 0.6667, 0.8333, 0.4177], ["C", 0.5, 1.0, 0.4177], ["C", 0.6667, 0.3333, 0.4177], ["C", 0.8333, 0.6667, 0.4177], ["C", 0.8333, 0.1667, 0.4177], ["Si", 1.0, 0.5, 0.3766], ["Si", 0.1667, 0.8333, 0.3766], ["Si", 0.0, 0.0, 0.3766], ["Si", 0.1667, 0.3333, 0.3766], ["Si", 0.3333, 0.6667, 0.3766], ["Si", 0.3333, 0.1667, 0.3766], ["Si", 0.5, 0.5, 0.3766], ["Si", 0.6667, 0.8333, 0.3766], ["Si", 0.5, 1.0, 0.3766], ["Si", 0.6667, 0.3333, 0.3766], ["Si", 0.8333, 0.6667, 0.3766], ["Si", 0.8333, 0.1667, 0.3766], ["C", 0.1667, 0.6667, 0.3629], ["C", 0.3333, 0.0, 0.3629], ["C", 0.1667, 0.1667, 0.3629], ["C", 0.3333, 0.5, 0.3629], ["C", 0.5, 0.8333, 0.3629], ["C", 0.5, 0.3333, 0.3629], ["C", 0.6667, 0.6667, 0.3629], ["C", 0.8333, 0.0, 0.3629], ["C", 0.6667, 0.1667, 0.3629], ["C", 0.8333, 0.5, 0.3629], ["C", 0.0, 0.8333, 0.3629], ["C", 0.0, 0.3333, 0.3629], ["H", 0.1667, 0.6667, 0.3396], ["H", 0.3333, 0.0, 0.3396], ["H", 0.1667, 0.1667, 0.3396], ["H", 0.3333, 0.5, 0.3396], ["H", 0.5, 0.8333, 0.3396], ["H", 0.5, 0.3333, 0.3396], ["H", 0.6667, 0.6667, 0.3396], ["H", 0.8333, 0.0, 0.3396], ["H", 0.6667, 0.1667, 0.3396], ["H", 0.8333, 0.5, 0.3396], ["H", 0.0, 0.8333, 0.3396], ["H", 0.0, 0.3333, 0.3396], ["Si", 0.998, 0.4991, 0.0003], ["Si", 0.1621, 0.8275, 0.9997], ["Si", 0.9961, 0.0, 0.9997], ["Si", 0.1644, 0.3315, 0.0013], ["Si", 0.3285, 0.6597, 0.0004], ["Si", 0.3306, 0.1679, 0.9974], ["Si", 0.4975, 0.4982, 0.0015], ["Si", 0.6673, 0.8334, 0.998], ["Si", 0.4978, 0.999, 0.0065], ["Si", 0.6623, 0.3341, 0.9982], ["Si", 0.8302, 0.6645, 0.9993], ["Si", 0.8322, 0.1651, 0.9975], ["C", 0.1661, 0.665, 0.0138], ["C", 0.3299, 0.9992, 0.0125], ["C", 0.1652, 0.1649, 0.0134], ["C", 0.3318, 0.499, 0.0152], ["C", 0.4967, 0.83, 0.0124], ["C", 0.4968, 0.3307, 0.0131], ["C", 0.665, 0.6662, 0.0132], ["C", 0.8303, 0.0, 0.0132], ["C", 0.6656, 0.167, 0.0125], ["C", 0.8302, 0.4983, 0.0133], ["C", 0.9977, 0.8319, 0.013], ["C", 0.9965, 0.3308, 0.0133], ["Si", 0.1662, 0.6659, 0.0547], ["Si", 0.3322, 0.0003, 0.0549], ["Si", 0.1667, 0.1665, 0.0543], ["Si", 0.3327, 0.4997, 0.0553], ["Si", 0.4995, 0.8321, 0.055], ["Si", 0.4993, 0.3328, 0.0542], ["Si", 0.6671, 0.6669, 0.0543], ["Si", 0.8333, 0.0003, 0.0541], ["Si", 0.6674, 0.1674, 0.0548], ["Si", 0.8324, 0.4998, 0.0542], ["Si", 0.9991, 0.8326, 0.0542], ["Si", 0.999, 0.3321, 0.0543], ["C", 0.1667, 0.5, 0.0683], ["C", 0.3333, 0.8333, 0.0683], ["C", 0.1667, 1.0, 0.0683], ["C", 0.3333, 0.3333, 0.0683], ["C", 0.5, 0.6667, 0.0683], ["C", 0.5, 0.1667, 0.0683], ["C", 0.6667, 0.5, 0.0683], ["C", 0.8333, 0.8333, 0.0683], ["C", 0.6667, 1.0, 0.0683], ["C", 0.8333, 0.3333, 0.0683], ["C", 0.0, 0.6667, 0.0683], ["C", 0.0, 0.1667, 0.0683], ["Si", 0.1667, 0.5, 0.1094], ["Si", 0.3333, 0.8333, 0.1094], ["Si", 0.1667, 1.0, 0.1094], ["Si", 0.3333, 0.3333, 0.1094], ["Si", 0.5, 0.6667, 0.1094], ["Si", 0.5, 0.1667, 0.1094], ["Si", 0.6667, 0.5, 0.1094], ["Si", 0.8333, 0.8333, 0.1094], ["Si", 0.6667, 1.0, 0.1094], ["Si", 0.8333, 0.3333, 0.1094], ["Si", 0.0, 0.6667, 0.1094], ["Si", 0.0, 0.1667, 0.1094], ["C", 0.1667, 0.6667, 0.1231], ["C", 0.3333, 0.0, 0.1231], ["C", 0.1667, 0.1667, 0.1231], ["C", 0.3333, 0.5, 0.1231], ["C", 0.5, 0.8333, 0.1231], ["C", 0.5, 0.3333, 0.1231], ["C", 0.6667, 0.6667, 0.1231], ["C", 0.8333, 0.0, 0.1231], ["C", 0.6667, 0.1667, 0.1231], ["C", 0.8333, 0.5, 0.1231], ["C", 0.0, 0.8333, 0.1231], ["C", 0.0, 0.3333, 0.1231], ["Si", 0.1667, 0.6667, 0.1641], ["Si", 0.3333, 0.0, 0.1641], ["Si", 0.1667, 0.1667, 0.1641], ["Si", 0.3333, 0.5, 0.1641], ["Si", 0.5, 0.8333, 0.1641], ["Si", 0.5, 0.3333, 0.1641], ["Si", 0.6667, 0.6667, 0.1641], ["Si", 0.8333, 0.0, 0.1641], ["Si", 0.6667, 0.1667, 0.1641], ["Si", 0.8333, 0.5, 0.1641], ["Si", 0.0, 0.8333, 0.1641], ["Si", 0.0, 0.3333, 0.1641], ["C", 1.0, 0.5, 0.1777], ["C", 0.1667, 0.8333, 0.1777], ["C", 0.0, 0.0, 0.1777], ["C", 0.1667, 0.3333, 0.1777], ["C", 0.3333, 0.6667, 0.1777], ["C", 0.3333, 0.1667, 0.1777], ["C", 0.5, 0.5, 0.1777], ["C", 0.6667, 0.8333, 0.1777], ["C", 0.5, 1.0, 0.1777], ["C", 0.6667, 0.3333, 0.1777], ["C", 0.8333, 0.6667, 0.1777], ["C", 0.8333, 0.1667, 0.1777], ["Si", 1.0, 0.5, 0.2188], ["Si", 0.1667, 0.8333, 0.2188], ["Si", 0.0, 0.0, 0.2188], ["Si", 0.1667, 0.3333, 0.2188], ["Si", 0.3333, 0.6667, 0.2188], ["Si", 0.3333, 0.1667, 0.2188], ["Si", 0.5, 0.5, 0.2188], ["Si", 0.6667, 0.8333, 0.2188], ["Si", 0.5, 1.0, 0.2188], ["Si", 0.6667, 0.3333, 0.2188], ["Si", 0.8333, 0.6667, 0.2188], ["Si", 0.8333, 0.1667, 0.2188], ["C", 0.1667, 0.6667, 0.2325], ["C", 0.3333, 0.0, 0.2325], ["C", 0.1667, 0.1667, 0.2325], ["C", 0.3333, 0.5, 0.2325], ["C", 0.5, 0.8333, 0.2325], ["C", 0.5, 0.3333, 0.2325], ["C", 0.6667, 0.6667, 0.2325], ["C", 0.8333, 0.0, 0.2325], ["C", 0.6667, 0.1667, 0.2325], ["C", 0.8333, 0.5, 0.2325], ["C", 0.0, 0.8333, 0.2325], ["C", 0.0, 0.3333, 0.2325], ["H", 0.1667, 0.6667, 0.2558], ["H", 0.3333, 0.0, 0.2558], ["H", 0.1667, 0.1667, 0.2558], ["H", 0.3333, 0.5, 0.2558], ["H", 0.5, 0.8333, 0.2558], ["H", 0.5, 0.3333, 0.2558], ["H", 0.6667, 0.6667, 0.2558], ["H", 0.8333, 0.0, 0.2558], ["H", 0.6667, 0.1667, 0.2558], ["H", 0.8333, 0.5, 0.2558], ["H", 0.0, 0.8333, 0.2558], ["H", 0.0, 0.3333, 0.2558], ["O", 0.2734, 0.8786, 0.9097], ["Y", 0.8366, 0.3595, 0.935], ["Y", 0.648, 0.0896, 0.8713], ["O", 0.4881, 0.864, 0.6771], ["Y", 0.4691, 0.3441, 0.9178], ["O", 0.0043, 0.5074, 0.9654], ["O", 0.4738, 0.4898, 0.966], ["Si", 0.8817, 0.4346, 0.7741], ["O", 0.53, 0.0068, 0.6283], ["O", 0.9739, 0.1955, 0.685], ["O", 0.8422, 0.334, 0.7445], ["O", 0.1741, 0.1653, 0.7266], ["Si", 0.7128, 0.5368, 0.806], ["O", 0.8965, 0.8217, 0.9154], ["Y", 0.1634, 0.6608, 0.9301], ["O", 0.2889, 0.3157, 0.7728], ["O", 0.7353, 0.6164, 0.7324], ["Y", 0.1426, 0.1516, 0.8631], ["O", 0.7385, 0.4096, 0.7925], ["O", 0.1621, 0.3276, 0.6314], ["O", 0.6277, 0.4944, 0.8372], ["O", 0.9936, 0.0038, 0.9646], ["Y", 0.4854, 0.6943, 0.7968], ["Y", 0.1474, 0.5311, 0.8316], ["O", 0.5558, 0.939, 0.7773], ["O", 0.9433, 0.6101, 0.9171], ["O", 0.6684, 0.9438, 0.8952], ["Si", 0.9091, 0.7101, 0.7412], ["O", 0.6714, 0.3449, 0.6291], ["O", 0.0116, 0.4441, 0.7926], ["O", 0.3515, 0.6729, 0.631], ["Si", 0.3622, 0.0264, 0.8908], ["O", 0.4956, 0.6295, 0.6747], ["O", 0.3849, 0.5107, 0.8279], ["O", 0.056, 0.6271, 0.8562], ["Y", 0.7365, 0.0532, 0.6663], ["O", 0.857, 0.0845, 0.7805], ["O", 0.2829, 0.8024, 0.7415], ["O", 0.1223, 0.1399, 0.8134], ["O", 0.8511, 0.4727, 0.6768], ["Si", 0.2698, 0.192, 0.7954], ["O", 0.1471, 0.6002, 0.6847], ["O", 0.3947, 0.3435, 0.8713], ["O", 0.6076, 0.5594, 0.7824], ["O", 0.0753, 0.4379, 0.9151], ["O", 0.9451, 0.5989, 0.7598], ["Si", 0.7043, 0.0087, 0.7973], ["Si", 0.8269, 0.6576, 0.9287], ["O", 0.4879, 0.4847, 0.6301], ["Si", 0.7423, 0.4733, 0.6525], ["O", 0.6599, 0.3334, 0.9631], ["Si", 0.0132, 0.3042, 0.8927], ["Y", 0.4015, 0.9672, 0.8095], ["O", 0.4022, 0.2679, 0.8188], ["O", 0.9913, 0.993, 0.6332], ["O", 0.664, 0.838, 0.9636], ["Y", 0.9173, 0.702, 0.8646], ["Y", 0.1302, 0.5917, 0.7297], ["O", 0.3473, 0.4628, 0.9186], ["Y", 0.4051, 0.0374, 0.66], ["Si", 0.2773, 0.3319, 0.7374], ["O", 0.277, 0.0524, 0.7828], ["Y", 0.0399, 0.3952, 0.6591], ["O", 0.2013, 0.8468, 0.6313], ["Si", 0.3284, 0.484, 0.9516], ["Si", 0.4686, 0.4706, 0.6649], ["O", 0.2573, 0.097, 0.8968], ["Y", 0.0514, 0.7191, 0.6652], ["Y", 0.2232, 0.9752, 0.7313], ["O", 0.1846, 0.349, 0.9661], ["O", 0.3318, 0.1602, 0.6321], ["O", 0.8224, 0.6324, 0.6345], ["O", 0.4603, 0.4221, 0.7319], ["O", 0.852, 0.2011, 0.631], ["O", 0.0039, 0.9209, 0.8508], ["O", 0.6335, 0.1756, 0.6781], ["O", 0.8273, 0.1711, 0.9619], ["O", 0.6402, 0.8298, 0.6341], ["Y", 0.1414, 0.979, 0.9365], ["O", 0.3245, 0.7404, 0.8129], ["O", 0.0161, 0.1573, 0.9029], ["Y", 0.5127, 0.9063, 0.7279], ["O", 0.0865, 0.3355, 0.8606], ["O", 0.8573, 0.6838, 0.8143], ["O", 0.1647, 0.8228, 0.9643], ["O", 0.462, 0.0939, 0.7246], ["Y", 0.9393, 0.1717, 0.7334], ["Y", 0.8083, 0.9788, 0.9298], ["O", 0.0126, 0.741, 0.7138], ["O", 0.656, 0.0848, 0.8223], ["O", 0.8241, 0.6616, 0.9639], ["O", 0.5229, 0.6886, 0.7482], ["O", 0.1987, 0.9728, 0.6835], ["O", 0.5202, 0.1538, 0.903], ["O", 0.9602, 0.8581, 0.7586], ["O", 0.3288, 0.3459, 0.68], ["O", 0.3965, 0.0017, 0.8575], ["O", 0.6098, 0.4533, 0.6748], ["Si", 0.4856, 0.7475, 0.6537], ["O", 0.7005, 0.8635, 0.8118], ["Y", 0.1473, 0.1422, 0.6644], ["Y", 0.6485, 0.3039, 0.712], ["Y", 0.9338, 0.9201, 0.8043], ["O", 0.3232, 0.1594, 0.9619], ["O", 0.6809, 0.5353, 0.9132], ["O", 0.8414, 0.2633, 0.8919], ["O", 0.3231, 0.6324, 0.9636], ["Si", 0.5795, 0.5751, 0.7468], ["Si", 0.4487, 0.4106, 0.84], ["O", 0.0112, 0.5318, 0.6288], ["O", 0.1845, 0.4134, 0.7333], ["O", 0.7379, 0.0207, 0.7161]]}, "definitions": "The barrier for holes is the channel's valence edge less the insulator's, and that for electrons is the insulator's conduction edge less the channel's. By our own rule, the glass's valence edge passes over one filled level for every 20 anions, which in oxides usually puts it 0.2 to 0.7 eV under the highest, and with nitrogen can put it further. Its conduction edge passes over up to as many empty levels that are spread over fewer than ten atoms.", "run_times": ["r²SCAN and HSE06 on the channel's crystal (8 atoms): 8 s on 16 vCPUs (Intel Xeon).", "melt, quench and vibrations of the glass with PET-MAD, 6 runs (108 atoms): 786 to 2,354 s each on 4 vCPUs (AMD EPYC, Intel Xeon).", "r²SCAN relaxation of the glass in the DFT code, 6 runs (108 atoms): 112 to 362 s each on 16 vCPUs (AMD EPYC, Intel Xeon).", "levels of the glass in the DFT code, once with HSE06 and twice with dielectric-dependent PBE0, 6 runs (108 atoms): 221 to 355 s each on 16 vCPUs (AMD EPYC, Intel Xeon).", "melt and quench of the insulator on the channel with PET-MAD, 10 runs (280 atoms): 1,145 to 2,139 s each on 16 vCPUs (AMD EPYC, Intel Xeon).", "r²SCAN relaxation of the stack in the DFT code, 10 runs (376 atoms): 181 to 586 s each on 16 vCPUs (AMD EPYC, Intel Xeon)."]}